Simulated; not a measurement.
{"formula": "C15H14O4S", "space_group": "P-1", "property": "orbital make-up of the electronic states", "method": {"name": "r²SCAN+rVV10, with Löwdin's projections of the states", "program": "our DFT code", "known_error": "In our tests on 61 crystals, our DFT code and VASP agreed within 0.05 eV on a centre and 1 point on a share nine times in ten, but another choice of orbitals often changes a share by 10 to 60% of itself, and typically moves a centre by 0.1 eV, or by 0.3 for an early metal's d and 0.7 for a metal's p."}, "notes": ["Our DFT code projects the states on free atoms' orbitals, made orthogonal by Löwdin's method, and our own script averages over energy, so counts and shares are approximate.", "A shell's centre is the mean energy of the middle 80% of its filled states, over all its element's atoms, and its marks are the means around their 10% and 90% points. Its count includes its share of the bonds, so a formally empty shell has one too.", "Energies are from the valence-band top, and states are counted down to −12 eV. A shell may have gaps between its marks, so its centre is a mean and needn't be a level. Weight in a distant band can pull a mark far out, and the centre too.", "The shares of the highest filled and the lowest empty state are means over any states that are degenerate with them. Those within 0.3 eV can differ, since a flatter band nearby can outweigh that state.", "The rest of the states lies in shells that aren't named, such as most elements' outer s, or in no orbital, as between the atoms.", "The remaining notes are on the crystal's structure and ground state.", "In a crystal of molecules, the gap in r²SCAN+rVV10 was typically 35 to 45% narrower than by G₀W₀ in our tests."], "caution": "Some of these results are doubtful; see the notes after them.", "values": {"filled_shells": {"C 2p": {"electrons_per_atom": 2.8, "centre_eV": -5.15, "lower_mark_eV": -9.4, "upper_mark_eV": -1.5}, "H 1s": {"electrons_per_atom": 0.7, "centre_eV": -5.93, "lower_mark_eV": -9.6, "upper_mark_eV": -3.3}, "O 2p": {"electrons_per_atom": 4.6, "centre_eV": -4.19, "lower_mark_eV": -7.6, "upper_mark_eV": -1.6}, "S 3p": {"electrons_per_atom": 1.6, "centre_eV": -7.42, "lower_mark_eV": -10.2, "upper_mark_eV": -5.0}}, "shares_within_0.3_eV_of_the_valence_band_top_percent": {"C 2p": 72, "O 2p": 25, "H 1s": 3, "the rest": 1}, "shares_within_0.3_eV_of_the_conduction_band_bottom_percent": {"C 2p": 73, "O 2p": 21, "H 1s": 3, "the rest": 4}, "shares_of_the_highest_filled_state_percent": {"C 2p": 72, "O 2p": 24, "H 1s": 3, "the rest": 1}, "shares_of_the_lowest_empty_state_percent": {"C 2p": 72, "O 2p": 21, "H 1s": 3, "the rest": 4}}, "structure": {"cell": {"a": 6.921, "b": 9.268, "c": 10.651, "alpha": 101.25, "beta": 105.91, "gamma": 93.4}, "sites": [["C", "2i", 0.0466, 0.1767, 0.3966], ["C", "2i", 0.0478, 0.0827, 0.6952], ["C", "2i", 0.1026, 0.0367, 0.3593], ["C", "2i", 0.1552, 0.8001, 0.6201], ["C", "2i", 0.2223, 0.442, 0.3533], ["C", "2i", 0.2501, 0.0615, 0.7128], ["C", "2i", 0.2393, 0.9205, -0.0094], ["C", "2i", 0.2554, 0.4632, 0.8989], ["C", "2i", 0.2548, 0.6164, 0.9271], ["C", "2i", 0.2597, 0.3834, 0.9961], ["C", "2i", 0.2586, 0.6904, 0.0554], ["C", "2i", 0.2648, 0.4576, 0.125], ["C", "2i", 0.2639, 0.3678, 0.2251], ["C", "2i", 0.2658, 0.6108, 0.1547], ["C", "2i", 0.3041, 0.9206, 0.676], ["H", "2i", 0.0066, 0.1927, 0.7239], ["H", "2i", 0.0729, 0.4811, 0.3341], ["H", "2i", 0.0971, 0.8841, 0.9105], ["H", "2i", 0.1951, 0.6899, 0.5897], ["H", "2i", 0.2605, 0.0222, 0.3737], ["H", "2i", 0.2533, 0.4082, 0.7989], ["H", "2i", 0.2434, 0.0353, 0.0399], ["H", "2i", 0.2532, 0.6766, 0.8494], ["H", "2i", 0.258, 0.2642, 0.9747], ["H", "2i", 0.273, 0.6716, 0.2541], ["H", "2i", 0.3335, 0.539, 0.4073], ["H", "2i", 0.3672, 0.1552, 0.7548], ["H", "2i", 0.366, 0.9079, 0.9483], ["H", "2i", 0.4612, 0.9032, 0.6903], ["O", "2i", 0.1814, 0.4194, 0.5819], ["O", "2i", 0.2552, 0.8382, 0.0925], ["O", "2i", 0.2898, 0.2372, 0.2048], ["O", "2i", 0.4324, 0.2753, 0.502], ["S", "2i", 0.2362, 0.3287, 0.4725]], "relaxed_in": "r²SCAN+rVV10", "starting_structure": "a measured one from the Crystallography Open Database"}, "ground_state": {"method": "r²SCAN+rVV10", "program": "our DFT code", "energy_above_hull_meV_per_atom": 228, "magnetic_order": "none"}, "notes_on_the_results": {"notes": ["What a shell has below the lowest energy that is counted, as in the 2s bands of N, O and F, is left out, so its count can be short. That limit may run through a band here, so the marks and centres of S 3p may depend on it.", "The remaining notes are on the crystal's structure and ground state.", "Its volume ends 8% smaller than in the measured structure from which it began. The calculation leaves out thermal and zero-point expansion."]}, "run_times": {"this_property": ["Our DFT code, r²SCAN+rVV10 single point with density of states (68 atoms, 36 k-points, 324-point k-mesh for the density of states): 2.1 min on 16 vCPUs (AMD EPYC)."]}}